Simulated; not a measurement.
{"formula": "CoRuSe4", "space_group": "P2_1/c", "property": "Mössbauer parameters", "of": {"nucleus": "99Ru"}, "method": {"name": "r²SCAN", "program": "dft", "known_error": "In our tests its isomer shifts missed 11 measured ones by 0.06 mm/s on average, of a range of 1.9."}, "notes": ["The parameters are for atoms at rest. Velocities are for the γ ray of 89.4 keV. The coupling is eQVzz, for the excited level's tabulated quadrupole moment Q of +231 mb (Stone, IAEA, INDC(NDS)-0833, 2021).", "The hyperfine field rests on the calculated magnetic order, leaves out its orbital and dipolar parts, which can be as large, and isn't given as a value. In our tests on two oxides, with parallel spins, it was 0.9 and 2.9 times the measured one.", "The isomer shift is against Ru metal, from the density at the nucleus by a straight line that is fitted to the measured shifts of 11 sites. Four of those are complex ions, which we calculated in salts of our own choice. We haven't compared this nucleus's calculated couplings with measured ones.", "The gradients are those of the magnetic state, whose order, uneven filling of the orbitals or slight distortion can give a site a gradient or an asymmetry that the structure's symmetry forbids.", "The remaining notes are on the crystal's structure and ground state.", "Without a U, r²SCAN can turn an insulating sulfide or selenide with moments into a metal, as r²SCAN did GaV₄S₈ in our tests, though most such metals had no gap in HSE06 either.", "r²SCAN can give a metal moments that are too large, or that the real one lacks, and can choose the wrong order."], "values": {"sites": {"Ru": {"isomer_shift_mm_per_s": -0.54, "quadrupole_coupling_mm_per_s": -0.32, "Vzz_1e21_V_per_m2": -4.07, "asymmetry": 0.57, "Vzz_axis": "at 51° to its shortest bond (to Se)", "contact_hyperfine_field_T": null}}}, "structure": {"cell": {"a": 5.91, "b": 5.949, "c": 5.965, "beta": 90.54}, "sites": [["Co", "2a", 0, 0, 0], ["Ru", "2d", 0.5, 0, 0.5], ["Se", "4e", 0.1171, 0.1204, 0.617], ["Se", "4e", 0.3786, 0.6184, 0.6184]], "relaxed_in": "r²SCAN", "starting_structure": "a calculated one, made by putting other elements into a structure from the Materials Project or the Crystallography Open Database and relaxing it with the learned potential PET-OMat"}, "ground_state": {"method": "r²SCAN", "program": "dft", "energy_above_hull_meV_per_atom": 22, "magnetic_order": "ferromagnetic"}, "notes_on_the_results": {"notes": ["At Ru the calculation gives a contact hyperfine field of +3.7 T, counted as positive along the crystal's net spin moment.", "By Löwdin's projections, Ru's d orbitals hold 7.38 electrons, and dxy + dx²−y² − (dxz + dyz)/2 − dz² is −0.17, with z along the axis of Vzz. These counts move charge from anions to cations, so they compare only between sites with like neighbours, and to about 0.03 electron. A positive imbalance makes Vzz more positive, but uneven p orbitals, which aren't counted, often outweigh it."]}, "run_times": {"this_property": ["r²SCAN single point with electric field gradients, 2 runs (12 atoms, spin-polarised): 88 s (432 k-points) and 2.5 min (896 k-points) on 16 vCPUs (AMD EPYC).", "r²SCAN single point (12 atoms, 432 k-points, spin-polarised): 90 s on 16 vCPUs (AMD EPYC).", "Together these used 87 vCPU-minutes."]}}